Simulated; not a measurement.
{"formula": "NaSr4F10", "space_group": "C2/m", "property": "effective masses", "method": {"name": "r²SCAN without spin–orbit coupling or phonons, as the bare bands' conductivity masses, averaged over each edge's carriers at 300 K", "program": "The DFT code and BoltzTraP2 26.3.1"}, "notes": ["A carrier's mass is the harmonic mean over directions.", "The distance to the next band is the least at one k-point, among the states within 0.1 eV of the edge.", "A density-of-states mass is that of one band with both spins which would hold as many carriers.", "The moments are held in their order, which a real crystal may have lost at 300 K. Another order, even of nearly the same energy, can halve or double a heavy mass.", "Values are capped at 50 mₑ. A heavier mass is only rough, and the interpolation's noise can make it far too light.", "Coordinates of k are in the reciprocal axes of the conventional cell.", "The remaining notes are on the crystal's structure and ground state.", "Where the moments lie on non-metals, the gap in r²SCAN can be far narrower than a hybrid functional's.", "r²SCAN can choose the wrong magnetic order, or give one to a crystal that really has none."], "caution": "Some of these results are doubtful; see the notes after them.", "structure": {"cell": {"a": 7.009, "b": 4.123, "c": 16.221, "beta": 95.37}, "sites": [["Na", "2a", 0, 0, 0], ["Sr", "4i", 0.1888, 0, 0.6038], ["Sr", "4i", 0.4336, 0, 0.189], ["F", "4i", 0.0876, 0, 0.1377], ["F", "4i", 0.1569, 0, 0.4483], ["F", "4i", 0.2206, 0, 0.7587], ["F", "4i", 0.3802, 0, 0.0281], ["F", "4i", 0.4654, 0, 0.3439]], "relaxed_in": "r²SCAN", "starting_structure": "a calculated one from the Alexandria database"}, "values": {"electron_mass_mₑ": "over 50", "electron_masses_by_direction_mₑ": {"along a": 32, "along b": 43, "normal to the ab plane": "over 50"}, "electron_density_of_states_mass_mₑ": 10, "effective_density_of_conduction_states_at_300_K_per_cm3": 8e+20, "conduction_bottom_at": "zone-boundary point k = (1, 0, −0.5)", "distance_to_the_next_conduction_band_of_its_spin_eV": "over 5", "distance_to_the_conduction_bottom_of_the_other_spin_eV": "over 5", "hole_mass_mₑ": 7.3, "hole_masses_by_direction_mₑ": {"at 27° from a": 3.5, "along b": 14, "at 9° from [101]": 21}, "hole_density_of_states_mass_mₑ": 7.2, "effective_density_of_valence_states_at_300_K_per_cm3": 4.8e+20, "valence_top_at": "zone-boundary point k = (1, 0, −0.5)", "distance_to_the_next_valence_band_of_its_spin_eV": 0.0, "distance_to_the_valence_top_of_the_other_spin_eV": 0.02}, "ground_state": {"method": "r²SCAN", "program": "dft", "energy_above_hull_meV_per_atom": 14, "magnetic_order": "ferromagnetic", "kind_of_order_is_decided_in_this_method": false}, "notes_on_the_results": {"notes": ["Electrons, whose edge lies at the zone-boundary point k = (1, 0, −0.5): 32.2 mₑ along a, 43.0 along b and over 100000 normal to the ab plane, with a harmonic mean of 55. Their density-of-states mass, that of one band with both spins which would hold as many carriers as all their valleys do, is 10.1 mₑ. At the edge's own wavevector, the next band of its spin lies 7.07 eV higher. Among the states within 0.1 eV of the edge, that vertical distance falls to about 5.85 eV. The other spin's edge lies about 5.93 eV higher.", "The gap of these bands, 1.75 eV, is well under HSE06's, 3.44, so their edges may be other states than the real ones, or have other shapes.", "The remaining notes are on the crystal's structure and ground state.", "The crystal's relaxation began in space group R-3m with 15 atoms in the primitive cell, and didn't keep that symmetry.", "The magnetic order is undecided, since an order that lay near or below parallel spins in rougher runs has no final run on this structure."], "on_the_method": {"known_error": "We have no test on magnets or on bands as narrow as its electrons' and holes', whose masses depend strongly on the functional, and whose real carriers often hop as small polarons."}}, "run_times": {"this_property": ["r²SCAN single point with band energies, 6 runs (15 atoms, 162 k-points, spin-polarised): from 11 s (bands at 1 k-point) to 43 s (bands at 320 k-points) on 16 vCPUs (Intel Xeon), summing to 2.5 min.", "BoltzTraP2, band interpolation and Boltzmann transport (15 atoms, 25 bands, 586 irreducible k-points): 10 s on 4 vCPUs (AMD EPYC).", "Together these used 40 vCPU-minutes."]}}